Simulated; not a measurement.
{"formula": "Sr2Cu3", "space_group": "Cmcm", "property": "surface energy and work function", "of": {"face": "(0 0 1)", "termination": "Sr2Cu3, with Sr2Cu3 at 2.13 Å beneath it as cut"}, "method": {"name": "r²SCAN on a slab", "program": "dft", "known_error": "In our r²SCAN tests, work functions were 0.2 eV too low on average and up to 0.7 (37 faces of 16 crystals), and five elements' mean surface energies within 21% of measurement; compounds' are untested."}, "notes": ["The surface stress is rough: in our test on one face of a metal, it went from 0.8 to 1.9 N/m with the mesh and the thickness.", "The cut breaks 20.7 Sr–Cu (3.21 to 3.27 Å) and 5.2 Cu–Cu (2.45 to 2.46 Å) bonds per nm², for the two new faces together.", "The slab is bare and stoichiometric. A learned potential (PET-OMat) chose its cut and starting positions, from which r²SCAN relaxed it. A reconstruction may have been missed, and no other thickness was tried."], "values": {"surface_energy_J_per_m2": 0.78, "work_function_eV": 2.83, "tensile_surface_stress_averaged_over_directions_N_per_m": 0.6, "outer_atoms_move_out_from_slab_middle_A": {"Sr": {"least": -0.11, "greatest": 0.08}, "Cu": -0.17}}, "structure": {"cell": {"a": 4.309, "b": 26.888, "c": 4.261}, "sites": [["Sr", "4c", 0, 0.0672, 0.25], ["Sr", "4c", 0, 0.8021, 0.25], ["Cu", "4c", 0, 0.3867, 0.25], ["Cu", "4c", 0, 0.4775, 0.25], ["Cu", "4c", 0, 0.6589, 0.25]], "relaxed_in": "r²SCAN", "starting_structure": "a calculated one from the Alexandria database", "slab": {"atoms": 30, "thickness_A": 12.8, "surface_cell": {"a": 4.31, "b": 13.62, "gamma": 80.9}}}, "ground_state": {"method": "r²SCAN", "program": "dft", "energy_above_hull_meV_per_atom": 41, "magnetic_order": "none"}, "run_times": {"this_property": ["The learned potential PET-OMat, first guess at the structure, which DFT may not use (10 atoms): 10 s on 4 vCPUs (Intel Xeon).", "The learned potential PET-OMat, screening and relaxations of candidate slabs, 3 runs (at most 112 atoms): from 30 s (1 face) to 2.0 min (15 faces) on 16 vCPUs (Intel Xeon), summing to 3.1 min.", "r²SCAN relaxation in a fixed cell, 3 runs (cell with vacuum, 4 steps): from 7 s (10 atoms, 81 k-points) to 57 s (30 atoms, 27 k-points) on 16 vCPUs (Intel Xeon), summing to 1.7 min.", "r²SCAN single point (10 atoms, 169 k-points, cell with vacuum): 21 s on 4 vCPUs (Intel Xeon).", "r²SCAN single point, 5 runs: from 26 s (10 atoms, 845 k-points) to 73 s (30 atoms, 52 k-points, cell with vacuum) on 16 vCPUs (Intel Xeon), summing to 3.5 min.", "Together these used 2.3 vCPU-hours.", "These runs were for 3 cuts of its faces together."]}}